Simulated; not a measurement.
{"material": "ErAs on BP(110)", "family": "semiconductors under one contact", "design": {"semiconductor": "BP", "face": "(110)", "contact": "ErAs"}, "name": "ErAs on BP(110)", "semiconductor": "BP", "semiconductor_face": "(110)", "contact": "ErAs", "contact_structure": "rock salt", "contact_space_group": "Fm-3m", "spin": "none, so any magnetic order is left out", "terminating_element": null, "segregated_element": null, "method": "Periodic cells of alternating semiconductor and contact, each with two interfaces and its own orientation of the contact, which takes the strain. The learned potential PET-MAD chose each cell's endings and arrangement. Our DFT code then relaxed all but the semiconductor's middle in r²SCAN (PAW, 480 eV). A barrier joins r²SCAN's Fermi level to the bulk's HSE06 band edges through the electrostatic potential in that middle, with spin–orbit coupling in the valence edge. It and the interface energy are means of the cell's two interfaces. The interface energy is against the bulk semiconductor and the strained contact, whose strain energy is the learned potential's, at the chemical potentials given, which are in the middle of any range that is left free, and against the pure element for any added atoms. That with no reservoir has each cell at the potentials that favour it least, of those that the two crystals allow. A relaxation has settled once its forces are under 0.12 eV/Å and the next step promises under 0.03 eV, or once they are under 0.35 eV/Å and two steps have gained under 0.03 eV.", "check_against_measurements": {"summary": "The calculated electron barriers were compared with 84 published values, for cleanly laid metals and a few silicides on 16 semiconductors, and their difference between two semiconductors under one contact was 0.42 eV off (root mean square), or 0.38 eV without two partly finished cases. Diamond, SiC, GaN and ZnO were then set aside, as their barriers had been 0.6 to 1.2 eV off in separate checks of changing the contact, and on the other eleven it was 0.30 eV off, against 0.58 eV for predicting none, with barriers that were 0.16 eV too low on average, and nearly 0.4 eV on ZnS, ZnTe and CdTe. The difference between two contacts on one III–V crystal was worse than predicting none, and so was that between two nitrides or other such compounds on Si or Ge. On Ge, counting a later comparison, six of the seven contacts that were calculated under 0.35 eV measure 0.49 to 0.60. The ordered alloys, InAs, GaSb, AlSb, AlP, BP, BAs, BeTe, CdSe, the polar faces of CdS, compound contacts on any of these but Si and Ge, hole barriers, interface energies and the effect of changing the face are unchecked.", "properties": {"electron barrier": {"bar": "missed, with an error in a change of 0.42 eV, against a bar of 0.40 and 1.50 for predicting no change, once two partly finished cases are counted", "least_change_taken_as_resolved": "0.45 eV"}}, "failed": {"a barrier's change between two contacts on one III–V crystal": "an error in a change of 0.22 eV, against a bar of 0.40 and 0.17 for predicting no change", "a barrier's change between two nitrides or other such compounds on Si or Ge": "an error in a change of 0.36 eV, against a bar of 0.40 and 0.26 for predicting no change"}}, "known_limit": "Where our DFT code holds a lanthanide's 4f shell in the core, it uses pslibrary's PAW files with an added f projector. That projector was set by agreement with VASP, so a repeat in VASP isn't wholly independent.", "notes": ["with one cell, the barrier is that of the arrangement found, and another search could give a different one", "arsenic's chemical potential is against its layers as r²SCAN relaxed them, which lie much further apart than in grey arsenic", "the 4f electrons of Er are held in the core, as for a trivalent atom", "every interface is clean and at 0 K; the search lets the outer 3 to 4 Å of each crystal mix, which for a reactive metal can take up most or all of the contact, as that may be only 11 Å thick", "the search is short and can miss the lowest arrangement, and the barriers have no image lowering or band bending", "the k-mesh is shifted to leave out the zone's centre, so states at a band's very edge aren't sampled; a negative barrier means that the Fermi level lies in the band, and its size is rough", "VASP supplied the band edges' small steps from the k-mesh to the true extrema, and the spin–orbit shift", "the learned potential was given Y in place of Er"], "caution": "Some of these results are doubtful; see the notes after them.", "electron_barrier_eV": 1.36, "hole_barrier_eV": 0.59, "hse06_band_gap_eV": 1.95, "interface_energy_J_per_m2": 1.96, "interface_energy_with_no_reservoir_J_per_m2": 2.74, "values_are": "means over the cells", "cells_without_a_result": 0, "barrier_standard_error_eV": 0.14, "barrier_standard_error_is": "from the 0.14 eV by which such a contact's cells usually scatter", "chemical_potentials_against_the_elements_eV": {"B": -0.48, "P": -0.48, "Er": -1.8, "As": -1.8}, "cells": [{"contact_face": "(110)", "contact_strains_percent": [-3.4, -3.4], "area_angstrom2": 43.6, "formula": "As14B34Er15P39", "electron_barrier_eV": 1.36, "hole_barrier_eV": 0.59, "interface_energy_J_per_m2": 1.96, "k_mesh": [6, 4, 1], "largest_force_eV_per_angstrom": 0.176, "relaxation_settled": true, "thickest_mixed_layer_angstrom": 0.0, "contact_atoms": 29, "contact_atoms_over_3.6_angstrom_from_the_semiconductors": 20, "structure_from_the_learned_potential": {"lattice_angstrom": [[3.205, 4.532, 0.0], [-6.409, 4.532, 0.0], [-3.036, 0.643, 36.494]], "species": ["As", "As", "Er", "Er", "Er", "As", "As", "Er", "B", "P", "P", "P", "P", "B", "P", "B", "P", "B", "B", "P", "B", "P", "B", "P", "B", "P", "B", "P", "B", "P", "B", "P", "B", "P", "B", "P", "B", "P", "B", "P", "B", "P", "B", "P", "B", "P", "B", "P", "B", "P", "B", "P", "B", "P", "B", "P", "B", "P", "B", "P", "B", "P", "B", "P", "B", "P", "B", "P", "B", "B", "P", "P", "P", "P", "B", "B", "P", "B", "P", "P", "P", "Er", "Er", "As", "Er", "As", "As", "Er", "Er", "As", "Er", "As", "Er", "As", "Er", "As", "Er", "As", "Er", "As", "Er", "As"], "cartesian_positions_angstrom": [[-0.361, 2.707, -12.934], [-3.77, 5.132, -12.906], [-2.108, 7.342, -12.947], [1.086, 5.059, -12.856], [-2.088, 3.809, -11.17], [2.835, 4.203, -10.831], [-0.657, 6.107, -10.736], [-5.066, 6.361, -10.319], [-1.321, 6.843, -8.838], [-3.057, 7.776, -8.837], [-3.152, 3.681, -8.727], [-0.918, 2.908, -8.607], [1.637, 5.617, -7.283], [-0.147, 4.409, -7.262], [-4.849, 5.705, -7.279], [-3.171, 9.012, -7.25], [-1.569, 5.715, -7.218], [-3.207, 4.667, -7.126], [-1.574, 6.827, -5.607], [-3.187, 3.43, -5.602], [1.587, 2.259, -5.634], [-3.212, 7.919, -5.62], [-1.612, 2.232, -5.62], [-0.002, 3.388, -5.603], [-3.205, 4.532, -4.006], [-1.602, 5.665, -4.006], [0.0, 0.0, -4.006], [-4.807, 5.665, -4.006], [0.0, 4.532, -4.006], [-1.602, 1.133, -4.006], [-1.602, 6.798, -2.403], [-3.205, 3.399, -2.403], [1.602, 2.266, -2.403], [-3.205, 7.931, -2.403], [-1.602, 2.266, -2.403], [0.0, 3.399, -2.403], [-3.205, 4.532, -0.801], [-1.602, 5.665, -0.801], [0.0, 0.0, -0.801], [-4.807, 5.665, -0.801], [0.0, 4.532, -0.801], [-1.602, 1.133, -0.801], [-1.602, 6.798, 0.801], [-3.205, 3.399, 0.801], [1.602, 2.266, 0.801], [-3.205, 7.931, 0.801], [-1.602, 2.266, 0.801], [0.0, 3.399, 0.801], [-3.205, 4.532, 2.403], [-1.602, 5.665, 2.403], [0.0, 0.0, 2.403], [-4.807, 5.665, 2.403], [0.0, 4.532, 2.403], [-1.602, 1.133, 2.403], [-1.602, 6.798, 4.006], [-3.205, 3.399, 4.006], [1.602, 2.266, 4.006], [-3.205, 7.931, 4.006], [-1.602, 2.266, 4.006], [0.0, 3.399, 4.006], [-3.209, 4.522, 5.637], [-1.605, 5.664, 5.6], [0.001, -0.006, 5.624], [-4.801, 5.653, 5.591], [-0.005, 4.538, 5.601], [-1.612, 1.148, 5.634], [1.6, 2.263, 7.15], [0.013, 3.383, 7.175], [-1.595, 6.753, 7.226], [-1.626, 2.295, 7.256], [-3.197, 7.919, 7.246], [-3.245, 3.413, 7.294], [-1.541, 5.52, 8.743], [-4.897, 5.764, 8.793], [-0.04, 0.065, 8.803], [0.149, 4.412, 8.812], [-1.607, 1.202, 8.889], [-3.27, 4.558, 8.968], [0.857, 2.982, 10.216], [-3.528, 8.395, 10.616], [-3.421, 3.633, 10.78], [-2.005, 5.939, 11.28], [-1.402, 2.101, 11.919], [-0.193, 4.659, 12.917], [-5.053, 4.474, 13.089], [-3.593, 6.793, 13.294], [-0.351, 1.209, 14.997], [1.228, 3.487, 15.104], [-1.859, 5.658, 15.15], [-3.478, 3.405, 15.143], [-5.129, 4.59, 17.16], [-0.304, 4.569, 17.307], [-1.906, 2.304, 17.196], [-3.524, 6.856, 17.255], [1.299, 3.439, 19.362], [-3.528, 3.456, 19.337], [-1.929, 5.723, 19.346], [-0.294, 1.168, 19.347], [-1.911, 2.307, 21.4], [-3.503, 6.845, 21.5], [-5.111, 4.582, 21.463], [-0.342, 4.594, 21.482]]}, "structure_relaxed_in_r2scan": {"lattice_angstrom": [[3.205, 4.532, 0.0], [-6.409, 4.532, 0.0], [-2.914, 0.833, 35.963]], "species": ["As", "As", "Er", "Er", "Er", "As", "As", "Er", "B", "P", "P", "P", "P", "B", "P", "B", "P", "B", "B", "P", "B", "P", "B", "P", "B", "P", "B", "P", "B", "P", "B", "P", "B", "P", "B", "P", "B", "P", "B", "P", "B", "P", "B", "P", "B", "P", "B", "P", "B", "P", "B", "P", "B", "P", "B", "P", "B", "P", "B", "P", "B", "P", "B", "P", "B", "P", "B", "P", "B", "B", "P", "P", "P", "P", "B", "B", "P", "B", "P", "P", "P", "Er", "Er", "As", "Er", "As", "As", "Er", "Er", "As", "Er", "As", "Er", "As", "Er", "As", "Er", "As", "Er", "As", "Er", "As"], "cartesian_positions_angstrom": [[-0.334, 2.835, -12.821], [-3.699, 5.243, -12.842], [-2.05, 7.465, -12.881], [1.156, 5.166, -12.776], [-2.05, 3.973, -11.071], [2.931, 4.313, -10.788], [-0.589, 6.223, -10.76], [-5.052, 6.519, -10.35], [-1.302, 6.866, -8.812], [-3.047, 7.783, -8.838], [-3.135, 3.689, -8.68], [-0.886, 2.928, -8.579], [1.651, 5.602, -7.274], [-0.129, 4.412, -7.269], [-4.872, 5.706, -7.291], [-3.172, 8.996, -7.242], [-1.558, 5.716, -7.203], [-3.207, 4.689, -7.094], [-1.576, 6.833, -5.602], [-3.185, 3.434, -5.596], [1.584, 2.253, -5.626], [-3.216, 7.915, -5.617], [-1.608, 2.233, -5.617], [-0.002, 3.381, -5.594], [-3.205, 4.532, -4.006], [-1.602, 5.665, -4.006], [0.0, 0.0, -4.006], [-4.807, 5.665, -4.006], [0.0, 4.532, -4.006], [-1.602, 1.133, -4.006], [-1.602, 6.798, -2.403], [-3.205, 3.399, -2.403], [1.602, 2.266, -2.403], [-3.205, 7.931, -2.403], [-1.602, 2.266, -2.403], [0.0, 3.399, -2.403], [-3.205, 4.532, -0.801], [-1.602, 5.665, -0.801], [0.0, 0.0, -0.801], [-4.807, 5.665, -0.801], [0.0, 4.532, -0.801], [-1.602, 1.133, -0.801], [-1.602, 6.798, 0.801], [-3.205, 3.399, 0.801], [1.602, 2.266, 0.801], [-3.205, 7.931, 0.801], [-1.602, 2.266, 0.801], [0.0, 3.399, 0.801], [-3.205, 4.532, 2.403], [-1.602, 5.665, 2.403], [0.0, 0.0, 2.403], [-4.807, 5.665, 2.403], [0.0, 4.532, 2.403], [-1.602, 1.133, 2.403], [-1.602, 6.798, 4.006], [-3.205, 3.399, 4.006], [1.602, 2.266, 4.006], [-3.205, 7.931, 4.006], [-1.602, 2.266, 4.006], [0.0, 3.399, 4.006], [-3.202, 4.539, 5.616], [-1.603, 5.678, 5.586], [-0.008, 0.0, 5.632], [-4.805, 5.654, 5.599], [-0.008, 4.55, 5.584], [-1.614, 1.15, 5.638], [1.59, 2.273, 7.156], [0.015, 3.399, 7.152], [-1.593, 6.79, 7.165], [-1.616, 2.33, 7.233], [-3.197, 7.916, 7.256], [-3.255, 3.441, 7.273], [-1.554, 5.566, 8.655], [-4.894, 5.797, 8.81], [-0.015, 0.053, 8.816], [0.097, 4.439, 8.773], [-1.623, 1.181, 8.882], [-3.256, 4.599, 8.936], [0.684, 3.092, 10.216], [-3.823, 8.764, 10.733], [-3.382, 3.739, 10.75], [-1.76, 5.954, 11.134], [-1.408, 2.323, 12.068], [-0.063, 4.808, 12.808], [-4.883, 4.775, 12.854], [-3.466, 7.187, 12.794], [-0.172, 1.5, 14.74], [1.432, 3.764, 14.864], [-1.687, 6.005, 14.863], [-3.275, 3.726, 14.79], [-4.943, 4.882, 16.856], [-0.14, 4.887, 16.929], [-1.736, 2.615, 16.891], [-3.339, 7.146, 16.894], [1.47, 3.746, 18.981], [-3.354, 3.759, 18.963], [-1.746, 6.021, 18.98], [-0.121, 1.472, 18.963], [-1.739, 2.616, 21.014], [-3.327, 7.145, 21.068], [-4.937, 4.88, 21.063], [-0.159, 4.894, 21.05]]}}], "notes_on_the_results": {"notes": ["in cell 1 the two interfaces together are rich in the semiconductor's anions, as the search could choose among a face's endings and add atoms; a real contact with fewer to draw on could have another barrier", "the search could add or remove atoms at the chemical potentials given, as if from a reservoir, and the interface energy includes what that gained; had the two crystals been their only source, with pure elements left over, the same cells would give 2.74 J/m², or less if those elements reacted in turn"]}, "run_times": ["structure search with the learned potential PET-MAD (102 atoms): 466 s on 16 vCPUs (AMD EPYC).", "r²SCAN relaxation in our DFT code (102 atoms): 161 s on 16 vCPUs (Intel Xeon).", "r²SCAN single point in our DFT code (102 atoms): 255 s on 16 vCPUs (AMD EPYC)."]}